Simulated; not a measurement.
{"formula": "GeO2", "space_group": "P4_2/mnm", "property": "surface energy and band edges", "of": {"face": "(2 1 0)", "terminations": ["O, with O at 0.22 Å, Ge at 0.38 Å and O at 0.76 Å beneath it as cut", "O, with Ge at 1.15 Å beneath it as cut"]}, "method": {"name": "r²SCAN on a slab, with HSE06 for the band edges that are marked so", "program": "dft", "known_error": "In our tests on ten faces, ionisation energies were on average 0.4 eV off in HSE06 and 0.8 in r²SCAN, and up to 1.1 and 1.7 too low (MgO), and seven faces' affinities 0.3 and 0.4 eV off on average, and up to 0.9 and 1.2; the surface energy is untested."}, "notes": ["The band edges are the crystal's own, and leave out the face's states in the gap, which either side may hold.", "The cut isn't flat, but goes round some atoms.", "The cut breaks 14.1 Ge–O (1.91 Å) bonds per nm², for the two new faces together.", "The slab's two sides differ, so its energy and stress are their means, and any pair of numbers is in the order of the terminations.", "The slab is bare and stoichiometric. A learned potential (PET-OMat) chose its cut and starting positions, from which r²SCAN relaxed it, with its middle held. A reconstruction may have been missed.", "The remaining notes are on the crystal's structure and ground state.", "The gap in r²SCAN is typically 20 to 30% too narrow, by our tests."], "values": {"mean_surface_energy_J_per_m2": 1.36, "ionisation_energy_eV": [8.75, 8.2], "electron_affinity_eV": [6.24, 5.68], "ionisation_energy_hse06_eV": [9.7, 9.12], "electron_affinity_hse06_eV": [5.97, 5.38], "filled_surface_states_above_valence_top_eV": 0.6, "empty_surface_states_below_conduction_bottom_eV": 0.11, "mean_tensile_surface_stress_averaged_over_directions_N_per_m": 2.4, "outer_atoms_move_out_from_slab_middle_A": [{"O": 0.18}, {"O": 0.02}]}, "structure": {"cell": {"a": 4.411, "c": 2.87}, "sites": [["Ge", "2a", 0, 0, 0], ["O", "4f", 0.306, 0.306, 0]], "relaxed_in": "r²SCAN", "starting_structure": "a measured one from the Crystallography Open Database", "slab": {"atoms": 54, "thickness_A": 17.8, "surface_cell": {"a": 2.87, "b": 9.86, "gamma": 90.0}}}, "ground_state": {"method": "r²SCAN", "program": "dft", "energy_above_hull_meV_per_atom": 0, "magnetic_order": "none"}, "run_times": {"this_property": ["The learned potential PET-OMat, screening and relaxations of candidate slabs, 3 runs (at most 128 atoms): from 31 s (1 face) to 4.1 min (12 faces) on 16 vCPUs, summing to 5.9 min.", "r²SCAN relaxation in a fixed cell, 6 runs (cell with vacuum): from 19 s (30 atoms, 18 k-points, 4 steps) to 1.9 min (54 atoms, 12 k-points, 7 steps) on 16 vCPUs (AMD EPYC), summing to 6.1 min.", "r²SCAN single point, 10 runs: from 2 s (6 atoms, 210 k-points) to 44 s (42 atoms, 28 k-points, cell with vacuum) on 4 vCPUs (AMD EPYC), summing to 3.1 min.", "r²SCAN single point, 3 runs (21 k-points, cell with vacuum): from 19 s (36 atoms) to 52 s (54 atoms) on 16 vCPUs, summing to 2.0 min.", "r²SCAN single point with band energies, 3 runs (cell with vacuum): from 47 s (42 atoms, 28 k-points, bands at 34 k-points) to 2.8 min (54 atoms, 21 k-points, bands at 27 k-points) on 16 vCPUs, summing to 5.3 min.", "r²SCAN single point with band energies, 2 runs (6 atoms, bands at 1 k-point): 2 s (200 k-points) and 2 s (175 k-points) on 4 vCPUs (AMD EPYC).", "HSE06 single point, 4 runs: from 5 s (6 atoms, 200 k-points) to 3.3 min (36 atoms, 10 k-points, cell with vacuum) on 16 vCPUs, summing to 6.3 min.", "Together these used 7.0 vCPU-hours.", "These runs were for 3 cuts of its faces together."]}}